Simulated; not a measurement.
{"step": "Si• + HCl → Si–Cl + H", "site": "a dangling bond on Si, backed by three Si", "place": "0.6 Å into the Si from interface 1, the upper (001) face of Si under HfO₂", "stack": "HfO₂ on Si(001)", "series": ["a molecule that passivates one dangling bond and frees an H atom (at H111, a dangling bond on Si, backed by three Si) in a stack of HfO₂ on Si(001), by the molecule", "the step X• + HCl → X–Cl + H (X is the site's own atom), at the dangling bonds in a stack of HfO₂ on Si(001)"], "model": "The clean cell has 237 atoms and is 10.9 × 10.9 Å in the plane. It repeats 17 Å of Si and 14 Å of amorphous HfO₂, with no vacuum. The cell is a periodic stack of 17 Å of Si(001), at its own r²SCAN lattice in the plane, and 14 Å of amorphous HfO₂, of about 10.0 g/cm³. The channel's two faces have 24 Si–O and 4 Si–H bonds, and 2 Si–Si between their own atoms. The film has just enough oxygen to close every shell. The learned potentials NEP89 and PET-MAD melted the film and cooled it over about 160 ps, with restraints that kept the faces' chosen bonds, the layers and a small dipole, and kept it from crystallising. It was chosen from several such quenches for a clean gap and a weak field in the channel, in r²SCAN. r²SCAN made and undid 24 defects in it, to let it settle, and relaxed its atoms and its period. A real interface has many local structures, and this is only one model.", "method": "Plane-wave PAW DFT in our DFT code, with waves that fade out about a cutoff of 510 eV and end at 561, the one k-point (¼, ¼, ¼) and 0.01 eV of Gaussian smearing. A model of springs sketched routes for this step, with its possible partners and the sides from which they meet. PET-MAD and another learned potential followed those, and proposed 5 routes. The meta-GGA r²SCAN took a single point at each one's top, and relaxed the ends of each, with all atoms free in a fixed lattice. It ran a climbing-image nudged elastic band of five inner images on 1 of them. The screened hybrid HSE06 then relaxed that route's ends and band again. The values in the double range-separated hybrid HISS and the long-range corrected hybrid LC-ωPBE are single points on HSE06's structures. The values in r²SCAN+rVV10 and the GGA RPBE are single points on r²SCAN's structures. The periodic images of each stage's fitted dipole are removed by this study's own model of layered dielectrics. Every functional's start, top and end were solved with a search for lower electronic states. This is one step at one site of one model, and another mechanism can be lower. The energies have no vibrations, tunnelling or temperature.", "known_errors": "Against 10 measured activation energies of H₂'s reaction with dangling bonds and of the H's loss, with zero-point terms, HSE06 was 0.35 eV off on average (16% of their size). That missed our marks, but beat predicting no change between like cases. The others' mean misses were: HISS 0.36 eV (17%), r²SCAN 0.39 eV (18%). At the Si and Ge of a channel, its barriers counted from H₂ in the gas were on average 0.33 eV too low (21%), and its energies to free an H atom 0.48 eV too high (18%). Some of the measured barriers count from H₂ dissolved in the oxide, which could move that first error by 0.1 eV (6%) either way. Those are all in Si, SiGe, SiC or SiO₂, and no other material's, passivant's or step's energy was checked. In 162 cases drawn at random, a wider search from another seed found a top over 0.1 eV lower in r²SCAN for 11, by up to 1.05 eV (65% of its barrier). In 124 cases, VASP's r²SCAN barrier on the same structures differed by 0.01 eV on average (0.9%). A site alone was relaxed once from the clean stack's structure, with no search for lower forms. ", "notes": ["In HSE06 and r²SCAN the step between the relaxed ends differs from its name, as Si99–Si100 also breaks.", "In HSE06 and r²SCAN the H that is given off ends bonded to Si100 and Hf224, and not as a free atom.", "In r²SCAN the path passes a well of at least 0.22 eV, so it is more than one step, and only one of its tops was climbed.", "The two paths differ in whether Si100–H239 changes, so some of the functionals' spread may come from that.", "In RPBE the top's final energy lies 0.03 eV under an end's, which stands for it."], "conventions": "The reaction energy is the end's less the start's. Each is this route's own local minimum, with the reactants or the products side by side, and their lowest form can lie well under it. Atoms keep their numbers in the clean stack, but for added ones and the site's own H, which follow those, and z runs across the layers. Each near atom is given in one periodic image, so a bond may cross the cell's edge. An IAO charge is an atom's charge in our DFT code's intrinsic atomic orbitals.", "bonds_in_HSE06": {"broken": ["Si99–Si100", "Hf146–Cl238", "Hf182–Cl238", "Cl238–H239"], "formed": ["Si100–Cl238", "Si100–H239", "Hf224–H239"]}, "barrier_eV": {"HSE06": 0.11, "HISS": 0.12, "LC-ωPBE": 0.12, "r²SCAN": 0.02, "r²SCAN+rVV10": 0.02, "RPBE": 0.0}, "reverse_barrier_eV": {"HSE06": 1.52, "HISS": 1.71, "LC-ωPBE": 1.75, "r²SCAN": 1.41, "r²SCAN+rVV10": 1.43, "RPBE": 1.21}, "reaction_energy_eV": {"HSE06": -1.41, "HISS": -1.59, "LC-ωPBE": -1.63, "r²SCAN": -1.4, "r²SCAN+rVV10": -1.4, "RPBE": -1.21}, "eV over the neutral dangling bond alone and HCl in the gas": {"start": {"HSE06": 1.37, "HISS": 1.37, "LC-ωPBE": 1.45, "r²SCAN": 1.07, "r²SCAN+rVV10": 0.76, "RPBE": 1.9}, "top": {"HSE06": 1.48, "HISS": 1.49, "LC-ωPBE": 1.57, "r²SCAN": 1.09, "r²SCAN+rVV10": 0.78, "RPBE": 1.9}, "end": {"HSE06": -0.04, "HISS": -0.21, "LC-ωPBE": -0.18, "r²SCAN": -0.33, "r²SCAN+rVV10": -0.65, "RPBE": 0.69}}, "eV over the neutral passivated site alone and a free H atom": {"start": {"HSE06": -0.14, "HISS": -0.03, "LC-ωPBE": 0.06, "r²SCAN": -0.35, "r²SCAN+rVV10": -0.41, "RPBE": -0.18}, "top": {"HSE06": -0.03, "HISS": 0.09, "LC-ωPBE": 0.18, "r²SCAN": -0.33, "r²SCAN+rVV10": -0.39, "RPBE": -0.18}, "end": {"HSE06": -1.55, "HISS": -1.62, "LC-ωPBE": -1.57, "r²SCAN": -1.75, "r²SCAN+rVV10": -1.82, "RPBE": -1.39}}, "reaction_energy_between_the_separated_parts_eV": {"HSE06": 1.51, "HISS": 1.41, "LC-ωPBE": 1.38, "r²SCAN": 1.42, "r²SCAN+rVV10": 1.17, "RPBE": 2.08}, "agreement_of_the_functionals": {"spread_of_the_barrier": "0.12 eV, or 109% of HSE06's barrier", "all_give_the_reaction_energy_one_sign": true}, "paths": {"HSE06": {"distance_along_it_angstrom": [0.0, 0.94, 2.18, 3.39, 3.54, 5.97, 7.29], "uncorrected_energy_eV": [0.0, 0.11, -0.91, -0.88, -0.85, -1.33, -1.42], "lengths_angstrom": {"Si99–Si100": [2.48, 2.46, 2.5, 2.54, 2.55, 4.29, 4.38], "Si100–Cl238": [3.22, 2.95, 2.92, 2.9, 2.9, 2.93, 2.06], "Si100–H239": [1.86, 1.64, 1.47, 1.48, 1.48, 1.48, 1.48], "Hf146–Cl238": [2.87, 3.0, 2.64, 2.64, 2.63, 3.57, 3.83], "Hf182–Cl238": [2.87, 2.8, 2.7, 2.76, 2.82, 3.9, 3.77], "Hf224–H239": [4.16, 3.39, 2.87, 2.81, 2.82, 2.34, 2.43], "Cl238–H239": [1.39, 1.62, 2.54, 2.58, 2.57, 2.75, 2.84]}}, "r²SCAN": {"distance_along_it_angstrom": [0.0, 0.4, 1.35, 2.42, 3.29, 4.3, 5.25], "uncorrected_energy_eV": [0.0, 0.04, -0.85, -1.08, -0.86, -1.19, -1.41], "lengths_angstrom": {"Si99–Si100": [2.51, 2.51, 2.48, 2.52, 2.9, 3.52, 4.38], "Si100–Cl238": [3.2, 3.2, 3.06, 2.9, 2.35, 2.11, 2.06], "Hf146–Cl238": [2.82, 2.77, 2.56, 2.65, 3.11, 3.56, 3.81], "Hf182–Cl238": [2.85, 2.77, 2.82, 2.69, 2.9, 3.36, 3.74], "Hf224–H239": [4.13, 3.88, 3.19, 2.81, 2.56, 2.4, 2.38], "Cl238–H239": [1.45, 1.64, 2.27, 2.56, 2.65, 2.73, 2.84]}}}, "hydrogen's_vibrations_in_r²SCAN": {"moving_atoms_with_all_others_held": ["H239"], "harmonic_modes_per_cm": {"start": [543, 564, 1187], "top": ["660i", 485, 1122], "end": [649, 772, 2172]}, "zero_point_energy_to_add_eV": {"barrier": {"H": -0.043, "D": -0.03}, "reverse_barrier": {"H": -0.123, "D": -0.087}, "reaction_energy": {"H": 0.08, "D": 0.057}}}, "rates": {"about": "Estimates as (kT/h) exp(−barrier/kT), with any zero-point term above, and with no entropy or tunnelling. They are for atoms that already lie as at that end, so the supply of a reactant isn't in them. A barrier under 0.15 eV has none, nor has a path with no top between its ends, or an end that is held or that lies over a dip. The isotope ratio is from the harmonic partition functions of the modes above. An error of 0.1 eV is a factor of 18 at 125 °C, and of 6 at 400 °C.", "reverse at 125 °C": {"log10_per_second": {"HSE06": -4.8, "HISS": -7.2, "LC-ωPBE": -7.7, "r²SCAN": -3.4, "r²SCAN+rVV10": -3.6, "RPBE": -0.8}, "spread_in_decades": 6.9, "rate_over_that_with_D_for_every_moving_H": 2.9}, "reverse at 400 °C": {"log10_per_second": {"HSE06": 2.7, "HISS": 1.3, "LC-ωPBE": 1.0, "r²SCAN": 3.5, "r²SCAN+rVV10": 3.4, "RPBE": 5.0}, "spread_in_decades": 4.0, "rate_over_that_with_D_for_every_moving_H": 1.9}}, "electrons_in_HSE06": {"gap of Si, eV": 1.13, "start": {"iao_charges": {"Cl238": -0.1, "H239": 0.13, "Si100": -0.07}, "hirshfeld_spins": {"Si100": 0.41, "Cl238": 0.11}, "localised orbitals over the valence edge of Si": [{"eV": -0.2, "spin": "up", "filling": 1.0, "largest_shares": {"Si100": 0.14, "H239": 0.05, "Si74": 0.04, "Si84": 0.04}}, {"eV": 0.93, "spin": "down", "filling": 0.0, "largest_shares": {"Si100": 0.26, "H239": 0.1, "Cl238": 0.07, "Si99": 0.04}}]}, "top": {"iao_charges": {"Cl238": -0.17, "H239": 0.07, "Si100": 0.04}, "hirshfeld_spins": {"Cl238": 0.31, "Si100": 0.24, "H239": 0.12, "Si92": 0.06}, "localised orbitals over the valence edge of Si": [{"eV": 0.31, "spin": "down", "filling": 0.0, "largest_shares": {"Cl238": 0.25, "H239": 0.19, "Si100": 0.17, "Si92": 0.06}}]}, "end": {"iao_charges": {"Cl238": -0.26, "H239": -0.14, "Si100": 0.46}, "hirshfeld_spins": {"Si99": 0.42, "Si96": 0.07}, "localised orbitals over the valence edge of Si": [{"eV": 0.22, "spin": "up", "filling": 1.0, "largest_shares": {"Si99": 0.37, "O110": 0.07, "Si96": 0.06, "Si89": 0.06}}]}}, "ends_in_HSE06": {"start": [{"atom": "Cl238", "bonds_angstrom": {"H239": 1.393, "Hf182": 2.866, "Hf146": 2.871}, "bond_angles_degrees": [106.0, 108.3, 113.5]}, {"atom": "H239", "bonds_angstrom": {"Cl238": 1.393}}, {"atom": "Si100", "bonds_angstrom": {"Si92": 2.317, "Si91": 2.32, "Si99": 2.482}, "bond_angles_degrees": [113.9, 115.5, 118.8]}], "end": [{"atom": "Cl238", "bonds_angstrom": {"Si100": 2.059}}, {"atom": "H239", "bonds_angstrom": {"Si100": 1.481, "Hf224": 2.433}, "bond_angles_degrees": [142.8]}, {"atom": "Si100", "bonds_angstrom": {"H239": 1.481, "Cl238": 2.059, "Si91": 2.307, "Si92": 2.354}, "bond_angles_degrees": [100.5, 105.4, 108.1, 111.6, 112.1, 117.9]}]}, "near_atoms_in_HSE06_angstrom": {"start": {"H239": [-0.63, -0.62, 0.0], "Cl238": [-1.0, -0.55, 1.34], "Si100": [-0.22, -0.2, -1.76], "O192": [1.79, 0.36, 1.57], "Si99": [-1.96, -1.96, -1.51], "O164": [-0.46, 2.74, 1.59], "Si92": [1.86, -0.96, -2.46], "Si91": [-1.02, 1.81, -2.59], "Hf224": [1.56, 2.46, 1.75], "Hf182": [1.18, -0.94, 3.16], "O110": [-2.47, -2.51, -0.09], "O112": [2.88, 2.33, -0.03], "O210": [-0.59, 0.16, 3.82], "O144": [0.35, -3.03, 2.54], "O157": [-2.96, 1.25, 2.44], "Hf154": [3.84, 0.45, 1.03], "Hf168": [-1.27, 2.06, 3.56], "Hf146": [-2.87, -2.66, 1.89], "Si89": [-0.78, -3.61, -2.62], "Si96": [-3.61, -0.82, -2.7], "O149": [-1.83, -2.26, 3.58], "Si84": [0.53, -2.23, -3.99], "Si83": [-2.33, 0.55, -4.1], "Si101": [3.43, 3.27, -1.27], "O195": [-4.39, -1.37, 1.89], "Si87": [3.11, 0.46, -3.91], "Si82": [0.42, 3.23, -3.84], "Si90": [1.84, 4.57, -2.47]}, "top, those over 0.1 Å from the start": {"H239": [0.0, 0.0, 0.0], "Cl238": [-0.86, -0.57, 1.24], "Si100": [-0.23, -0.18, -1.61]}, "end, those over 0.1 Å from the start": {"H239": [1.01, 1.71, -0.55], "Cl238": [-0.86, -0.34, 0.03], "Si100": [0.32, 0.65, -1.33], "Si99": [-2.63, -2.58, -1.47], "Si92": [1.84, -0.81, -2.38], "Si91": [-1.05, 1.93, -2.67], "O110": [-2.57, -2.63, 0.12], "O112": [3.05, 2.39, 0.05], "O210": [-0.61, 0.05, 3.6], "O157": [-2.91, 1.14, 2.34], "Hf146": [-2.99, -2.8, 2.05], "Si89": [-0.82, -3.56, -2.53], "Si84": [0.47, -2.11, -3.86], "O195": [-4.47, -1.46, 1.9], "Si82": [0.42, 3.34, -3.86]}}, "other_routes_in_r²SCAN": ["Its end relaxed to quite another structure."], "run_times": ["r²SCAN relaxation in our DFT code (237 atoms): 120 s on 16 vCPUs (AMD EPYC).", "r²SCAN single point with a search for lower states in our DFT code, 6 runs (236 to 238 atoms): 216 to 695 s each on 16 vCPUs (AMD EPYC, Intel Xeon, Intel Xeon 6975P-C).", "sketches of the reaction's routes from a model of springs: 5 s on 2 vCPUs (AMD EPYC).", "searches for saddles and their ends with a learned potential, and not DFT (238 atoms): 97 s on one shared H100.", "r²SCAN single point in our DFT code, 5 runs (238 atoms): 115 to 366 s each on 16 vCPUs (AMD EPYC, Intel Xeon).", "r²SCAN relaxation of a reaction's end in our DFT code, 13 runs (236 to 238 atoms): 175 to 1,714 s each on 16 vCPUs (AMD EPYC, Intel Xeon).", "search of the reaction's routes with the learned potential PET-MAD (238 atoms): 798 s on 16 vCPUs (AMD EPYC).", "r²SCAN elastic band in our DFT code (238 atoms): 2,213 s on 32 vCPUs (Intel Xeon).", "HSE06 relaxation in our DFT code (237 atoms): 712 s on 16 vCPUs (AMD EPYC).", "HSE06 single point with a search for lower states in our DFT code (237 atoms): 1,194 s on 32 vCPUs (AMD EPYC).", "HSE06 relaxation of a reaction's end in our DFT code, 2 runs (238 atoms): 1,621 to 1,748 s each on 32 vCPUs (Intel Xeon).", "HSE06 elastic band in our DFT code (238 atoms): 629 s on one H100.", "HSE06 single point with a search for lower states in our DFT code, 4 runs (237 to 238 atoms): 56 to 77 s each on one H100.", "HSE06 relaxation of a reaction's end in our DFT code (236 atoms): 35 s on one H200.", "HSE06 single point with a search for lower states in our DFT code (236 atoms): 48 s on one H200.", "HSE06 relaxation of a reaction's end in our DFT code (237 atoms): 23 s on one H100.", "HISS single point with a search for lower states in our DFT code, 4 runs (237 to 238 atoms): 68 to 99 s each on one H100.", "HISS single point with a search for lower states in our DFT code (237 atoms): 1,365 s on 32 vCPUs (AMD EPYC).", "HISS single point with a search for lower states in our DFT code (236 atoms): 64 s on one H200.", "RPBE single point with a search for lower states in our DFT code, 6 runs (236 to 238 atoms): 186 to 358 s each on 16 vCPUs (AMD EPYC, Intel Xeon).", "r²SCAN+rVV10 single point with a search for lower states in our DFT code, 6 runs (236 to 238 atoms): 217 to 737 s each on 16 vCPUs (AMD EPYC, Intel Xeon).", "LC-ωPBE single point with a search for lower states in our DFT code, 4 runs (237 to 238 atoms): 130 to 183 s each on one H100.", "LC-ωPBE single point with a search for lower states in our DFT code, 2 runs (236 to 237 atoms): 123 to 148 s each on one H200.", "r²SCAN displacements of hydrogen in our DFT code, 3 runs (238 atoms): 498 to 670 s each on 16 vCPUs (AMD EPYC, Intel Xeon, Intel Xeon 6975P-C)."]}